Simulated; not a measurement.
{"formula": "NiPtSe4", "space_group": "P2/m", "property": "Bader charges", "method": {"name": "r²SCAN+rVV10, with Bader's analysis of the density", "program": "our DFT code", "known_error": "In our tests on over 100 crystals, our DFT code's and VASP's mean charges of an element differed by 0.01 e in the median, and by about 0.3 e at most, in perchlorates, where our DFT code's match a calculation with all the electrons."}, "notes": ["Sites are numbered by element in the order of the structure's list, and are given only where an element's atoms differ by 0.05 e or more.", "A Bader charge is not an oxidation state: in a salt it's usually smaller, and in an alloy it also counts how the atoms share the space.", "Our own script averages the atoms' charges, and gives any maximum of the density on a bond between two like atoms of a non-metal or metalloid to those atoms.", "Electrons between the atoms, as in an electride, count as an atom's unless the density has a maximum there.", "The values leave out spin–orbit coupling."], "caution": "The crystal's structure or ground state is in some doubt; see the notes after the results.", "structure": {"cell": {"a": 5.066, "b": 3.649, "c": 6.319, "beta": 90.2}, "sites": [["Ni", "1a", 0, 0, 0], ["Pt", "1f", 0, 0.5, 0.5], ["Se", "2m", 0.2576, 0, 0.6758], ["Se", "2n", 0.2402, 0.5, 0.1562]], "relaxed_in": "r²SCAN+rVV10", "starting_structure": "a calculated one from the Alexandria database"}, "values": {"mean_charges_e": {"Ni": 0.5, "Pt": 0.15, "Se": -0.16}, "charges_of_unlike_sites_e": {"Se1": -0.13, "Se2": -0.2}, "mean_basin_volumes_Å3": {"Ni": 10.8, "Pt": 17.7, "Se": 22.1}}, "ground_state": {"method": "r²SCAN+rVV10", "program": "our DFT code", "energy_above_hull_meV_per_atom": 19, "magnetic_order": "ferromagnetic", "kind_of_order_is_decided_in_this_method": false}, "notes_on_the_results": {"notes": ["The remaining notes are on the crystal's structure and ground state.", "The magnetic order is undecided, since the lowest states are too close to rank with confidence. DFT often gives a metal weak moments that the real one lacks, so this one's may not be real."]}, "run_times": {"this_property": ["Our DFT code, r²SCAN+rVV10 single point with Bader charges (6 atoms, 768 k-points, spin-polarised): 50 s on 16 vCPUs (AMD EPYC)."]}}